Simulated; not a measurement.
{"formula": "Mg3ZrCd4", "space_group": "P4/mmm", "property": "optical response and colour of a metal", "method": {"name": "r²SCAN", "program": "dft", "known_error": "In our tests on 21 metals, its reflectance near 633 nm missed the measured one by 4 percentage points in the median, but by 19 to 28 in copper, TiN and AuAl₂, and in an earlier test by 38 in VN."}, "notes": ["The spectrum is that of independent particles, without local fields or spin–orbit coupling. The free electrons' damping isn't calculated, but taken as 0.1 eV. The transitions between bands are smeared by 0.1 eV, and their lifetimes, which would smooth peaks and dips, are left out.", "A reflectance is a flat surface's at normal incidence, and the colour is that of its mirror reflection in daylight. They and ε are means over polarisations. The film is free-standing and has that mean ε, and the sunlight is AM1.5G. The sphere is far smaller than the wavelength, and a value for a range is a mean over photon energy. The dip is the lowest clear local minimum from 390 to 750 nm, and its place is only rough.", "The lowest plasmon is taken as the first energy at which ε₁ rises through zero with an ε₂ under 2, or under 5 if that zero is sharp. The strongest peak of energy loss can lie far higher. Over 8 eV ε₁ often grazes zero, so the plasmon can be many eV wide, and another zero could have counted. Its energy hasn't been tested against measurement."], "values": {"unscreened_plasma_energy_of_free_electrons_eV": 4.75, "least_unscreened_plasma_energy_over_polarisations_eV": 4.18, "polarisation_of_plasmon_and_onset": "across c", "lowest_plasmon_eV": 10.72, "interband_onset_eV": null, "reflectance_percent": {"450 nm": 56, "550 nm": 59, "633 nm": 61, "650 nm": 62}, "permittivity_at_633_nm": {"ε1": -5.8, "ε2": 24}, "dip_in_reflectance": {"wavelength_nm": 460, "reflectance_percent": 56}, "interband_ε2": {"0.5 eV": 29, "0.75 eV": 29, "1 eV": 34, "1.25 eV": 42, "1.5 eV": 35, "2 eV": 23, "3 eV": 19, "5 eV": 3.0}, "plasmonic_quality_−ε1/ε2_at_633_nm": 0.24, "colour_CIELAB": {"L*": 81, "a*": 1, "b*": 3, "C*": 3}, "sunlight_absorbed_by_an_opaque_piece_percent": 38, "daylight_through_a_10_nm_film_percent": 20, "width_of_hyperbolic_range_eV": 0.0, "absorption_of_a_small_sphere_in_water_um2_per_um3": {"400 to 700 nm": 13, "700 to 1350 nm": 4.1}, "mean_interband_ε2_from_800_to_2500_nm": 35}, "structure": {"cell": {"a": 4.726, "c": 7.47}, "sites": [["Mg", "1a", 0, 0, 0], ["Mg", "1b", 0, 0, 0.5], ["Mg", "1c", 0.5, 0.5, 0], ["Zr", "1d", 0.5, 0.5, 0.5], ["Cd", "4i", 0, 0.5, 0.2464]], "relaxed_in": "r²SCAN", "starting_structure": "a calculated one from the Alexandria database"}, "ground_state": {"method": "r²SCAN", "program": "dft", "energy_above_hull_meV_per_atom": 4, "magnetic_order": "none"}, "notes_on_the_results": {"notes": ["The free electrons' plasma energy is 4.75 eV (5.0 across c and 4.2 along c). The plasmon is given for light polarised across c, where the crystal conducts best. That polarisation's ε₁ first rises through zero at 0.90 eV, but with an ε₂ of 23 that is too damped to count as a plasmon. The lowest zero that is sharp, or has little loss, is the plasmon at 10.72 eV.", "Up to 8 eV, the mean ε₂ of the transitions between bands has a local peak of 42 at 1.2 eV. For light polarised across c, the ε₂ of the transitions between bands is already over 1 at 0.3 eV, the lowest energy that is looked at, so no onset is given. A clear window, in which it stays under 1 just above the plasmon, is looked for only where the plasmon lies under 5 eV.", "At 633 nm, by axis, ε is −1.6 + 23i across c and −14 + 27i along c. Depending on the polarisation, it reflects 57% across c and 69% along c, a contrast of 12 points.", "The absorption of a small sphere of it in water has no strong, clear peak between 0.5 and 5 eV, but rises to 84 μm² per μm³ by 5 eV. The sphere's plasmon needs ε₁ near −3.5 and a small ε₂.", "From 0.60 eV to 0.89 eV, ε₁ is negative for one polarisation and positive for another, and that is the widest of several such stretches. But to count as hyperbolic it has to be larger in size than ε₂ in both, and no such range is 0.05 eV wide. Within that stretch it comes nearest at 0.82 eV, where ε is −6.8 + 23i across c and 14 + 54i along c."]}, "run_times": {"this_property": ["r²SCAN single point with independent-particle optics (8 atoms, 384 k-points, 192-point k-mesh for the optics, 116 bands, k·p interpolation between the k-points): 26 s on 4 vCPUs (AMD EPYC)."]}}